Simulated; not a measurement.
{"formula": "Rb2GaCrF6", "space_group": "Fm-3m", "property": "relaxed structure and formation energy", "method": {"name": "r²SCAN+U (U = 1 eV on Cr)", "program": "dft", "known_error": "On oxides and halides with a U in our tests, it missed measured formation enthalpies by 0.03 eV per atom and volumes by 1% on average. Its competing phases and elements may have used any of our builds. Put on one zero, their energies agreed within 0.13 meV per atom in nine of ten, but about one magnetic run in fifty ended in another state."}, "notes": ["A learned potential took the relaxation's first steps, and DFT finished it. No distortion of lower symmetry was looked for, except any that an order of spins or orbitals brings, so the crystal may be unstable against one.", "The hull is built from a list of measured and predicted phases of these elements, in the same method. Most of those were relaxed by a learned potential and then loosely by DFT, which in a few left the potential's cell as it was.", "The energies of the metals with a U, and of O₂, F₂ and Cl₂, each have a shift that is fitted to measured formation enthalpies.", "In our tests on fluorides of Cr and Co, the method favoured the metal's higher valence by about 0.2 eV per metal atom, which bears on the energy above the hull.", "The formation energy is relative to bcc Rb, α-Ga, Cr's fitted energy and F₂'s fitted energy.", "Our list of phases has no other structure of this formula, so none was compared.", "Its gap is called direct or indirect in the zone of the magnetic cell, which is twice as large as the crystal's primitive cell and folds its bands.", "In our tests on five chlorides and bromides, the gap in r²SCAN with a U was up to 1.5 eV too narrow. We have tested no fluoride, whose gap may be several eV too narrow.", "r²SCAN+U can choose the wrong magnetic order, or give one to a crystal that really has none."], "values": {"formation_energy_eV_per_atom": -2.807, "energy_above_hull_meV_per_atom": 92, "band_gap_eV": 3.54, "gap_is_direct": true, "least_direct_gap_eV": 3.54, "density_g_per_cm3": 4.05, "volume_Å3_per_atom": 16.69, "magnetic_order": "antiferromagnetic", "kind_of_order_is_decided_in_this_method": true, "net_moment_μB_per_formula_unit": 0.0, "dimensions_of_bonding": 3, "is_polar": false, "nearest_neighbours_Å": {"Cr–F": 1.92, "Ga–F": 2.45, "Rb–F": 3.1}, "neighbours": {"Rb": "12 F at 3.10 Å [RbF₁₂ cuboctahedron]", "Ga": "6 F at 2.45 Å [GaF₆ octahedron]", "Cr": "6 F at 1.92 Å [CrF₆ octahedron]", "F": "1 Cr at 1.92 Å, 1 Ga at 2.45 Å (Cr–F–Ga 180°) and 4 Rb at 3.10 Å"}, "shortest_distances_of_other_pairs_Å": {"Rb–Ga": 3.78, "Rb–Cr": 3.78}, "lowest_mixture_of_other_formulas": [{"formula": "Rb2CrF5", "space_group": "Pnma", "share_of_atoms": 0.633, "formation_energy_eV_per_atom": -3.13, "structure_is_from": "the Materials Project"}, {"formula": "RbGaF4", "space_group": "Pmmn", "share_of_atoms": 0.2, "formation_energy_eV_per_atom": -3.038, "structure_is_by_analogy": true}, {"formula": "Rb2Cr5F17", "space_group": "Cmcm", "share_of_atoms": 0.1, "formation_energy_eV_per_atom": -3.085}, {"formula": "Ga", "share_of_atoms": 0.067}], "energy_above_that_mixture_meV_per_atom": 92}, "structure": {"cell": {"a": 8.74}, "sites": [["Rb", "8c", 0.25, 0.25, 0.25], ["Ga", "4a", 0, 0, 0], ["Cr", "4b", 0.5, 0.5, 0.5], ["F", "24e", 0.2803, 0, 0]], "relaxed_in": "r²SCAN+U (U = 1 eV on Cr)", "before_relaxation": {"source": "a calculated one from the Alexandria database", "space_group": "Fm-3m", "cell": {"a": 8.892}, "sites": [["Rb", "8c", 0.25, 0.25, 0.25], ["Ga", "4a", 0, 0, 0], ["Cr", "4b", 0.5, 0.5, 0.5], ["F", "24e", 0.2795, 0, 0]]}}, "notes_on_the_results": {"notes": ["Through its 6 F, Ga shares corners with 6 Cr. Through its 6 F, Cr shares corners with 6 Ga. That count leaves out Rb.", "Occupations of the d shells' natural orbitals, out of 1 for each spin, with U = 1 eV on Cr: Cr, majority 0.98 × 3, 0.26 × 2 and minority 0.20 × 2, 0.09 × 3."]}, "run_times": {"relaxation_and_ground_state": ["The learned potential PET-OMat, first guess at the structure, which DFT may not use (10 atoms): 7 s on 4 vCPUs (AMD EPYC).", "r²SCAN+U single point, 5 runs (spin-polarised): from 5 s (10 atoms, 4×4×4 k-mesh, light settings) to 13 s (20 atoms, 32 k-points, light settings) on 4 vCPUs (Intel Xeon), summing to 44 s.", "r²SCAN+U single point (20 atoms, 108 k-points, spin-polarised): 7 s on 16 vCPUs (Intel Xeon).", "r²SCAN+U relaxation (10 atoms, 4×4×4 k-mesh, spin-polarised, 5 steps): 11 s on 4 vCPUs (Intel Xeon).", "r²SCAN+U single point (10 atoms, 4×4×4 k-mesh, light settings): 4 s on 4 vCPUs (Intel Xeon).", "r²SCAN+U single point with band energies, 2 runs (20 atoms, 108 k-points, spin-polarised): 15 s (bands at 31 k-points) and 21 s (bands at 39 k-points) on 16 vCPUs (Intel Xeon).", "Together these used 16 vCPU-minutes."]}}